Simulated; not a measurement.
{"formula": "VCoNi", "space_group": "Cmcm", "property": "orbital make-up of the electronic states", "method": {"name": "r²SCAN, with Löwdin's projections of the states", "program": "our DFT code", "known_error": "In our tests on 61 crystals, our DFT code and VASP agreed within 0.05 eV on a centre and 1 point on a share nine times in ten, but another choice of orbitals often changes a share by 10 to 60% of itself, and typically moves a centre by 0.1 eV, or by 0.3 for an early metal's d and 0.7 for a metal's p."}, "notes": ["Our DFT code projects the states on free atoms' orbitals, made orthogonal by Löwdin's method, and our own script averages over energy, so counts and shares are approximate.", "A shell's centre is the mean energy of the middle 80% of its filled states, over all its element's atoms, and its marks are the means around their 10% and 90% points. Its count includes its share of the bonds, so a formally empty shell has one too.", "Energies are from the Fermi level, and states are counted down to −12 eV, or −17 for V 3d. A shell may have gaps between its marks, so its centre is a mean and needn't be a level. Weight in a distant band can pull a mark far out, and the centre too.", "Densities of states are of both spins, and are converged to about 5%, except beside narrow peaks and in dips. Those at the Fermi level are averaged over about 0.1 eV, so beside a steep edge they take in its tail.", "The rest of the states lies in shells that aren't named, such as most elements' outer s, or in no orbital, as between the atoms. Most metals' empty p shells aren't projected on, so their neighbours' counts and shares take in part of that weight.", "The remaining notes are on the crystal's structure and ground state.", "r²SCAN puts the magnetic metals Cr, Fe and Co too low in energy beside many of their compounds, so one that has been made can seem unstable, most of all where that element is among its competing phases.", "r²SCAN can give a metal moments that are too large, or that the real one lacks, and can choose the wrong order."], "caution": "The crystal's structure or ground state is in some doubt; see the notes after the results.", "values": {"filled_shells": {"V 3d": {"electrons_per_atom": 4.0, "centre_eV": -2.5, "lower_mark_eV": -4.6, "upper_mark_eV": -0.6}, "Co 3d": {"electrons_per_atom": 7.7, "centre_eV": -2.78, "lower_mark_eV": -4.5, "upper_mark_eV": -1.0}, "Ni 3d": {"electrons_per_atom": 8.8, "centre_eV": -2.35, "lower_mark_eV": -4.1, "upper_mark_eV": -0.9}}, "states_at_the_fermi_level_per_eV_per_atom": 0.45, "mean_states_per_eV_per_atom_in_ranges_from_the_fermi_level": {"−1.5 to 0 eV": 1.27, "−0.3 to 0 eV": 0.38, "0 to 0.3 eV": 0.89, "0 to 1.5 eV": 1.31}, "shares_at_the_fermi_level_percent": {"V 3d": 44, "Ni 3d": 24, "Co 3d": 24, "the rest": 8}, "states_at_the_fermi_level_per_eV_per_atom_of_its_element": {"V 3d": 0.6, "Co 3d": 0.32, "Ni 3d": 0.33}}, "structure": {"cell": {"a": 3.065, "b": 11.542, "c": 3.843}, "sites": [["V", "4c", 0, 0.0952, 0.25], ["Co", "4c", 0, 0.4252, 0.25], ["Ni", "4c", 0, 0.7551, 0.25]], "relaxed_in": "r²SCAN", "starting_structure": "a calculated one from the Alexandria database"}, "ground_state": {"method": "r²SCAN", "program": "our DFT code", "energy_above_hull_meV_per_atom": 42, "magnetic_order": "antiferromagnetic"}, "notes_on_the_results": {"notes": ["Within 1.5 eV of the Fermi level the density of states, per eV and atom and averaged over about 0.1 eV, is highest (2.17) at +1.25 eV. Within 1.5 eV of the Fermi level it is lowest (0.35) at −0.10 eV.", "The remaining notes are on the crystal's structure and ground state.", "The crystal's relaxation moved far from the starting structure.", "Against the structure on which the magnetic orders were first compared, the lowest one's relaxation strains the crystal by up to 3.7% and shifts atoms by up to 0.12 Å."]}, "run_times": {"this_property": ["Our DFT code, r²SCAN single point with density of states (6 atoms, 1,296 k-points, 8,228-point k-mesh for the density of states, spin-polarised): 2.5 min on 16 vCPUs (AMD EPYC)."]}}